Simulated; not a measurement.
{"formula": "HfN", "space_group": "Fm-3m", "property": "relaxed structure and ground state", "method": {"name": "r²SCAN", "program": "dft", "spin_orbit_shift_from": {"band gap": "r²SCAN+SOC", "formation energy": "r²SCAN+SOC"}, "in_general": "The crystal is relaxed with density functional theory in a plane-wave PAW code, using r²SCAN, a meta-GGA functional, with spin. DFT starts from a learned potential's guess (PET-MAD or PET-OMat) where that lies near the starting structure, and from the starting structure too where the guess goes far. A few collinear magnetic orders are tried wherever a moment survives, and the relaxation keeps the starting symmetry unless such an order lowers it. All this is at 0 K, for perfectly ordered crystals, without zero-point energy, spin–orbit coupling, a Hubbard U or long-range dispersion forces.", "caveats": ["In tests, the formation energies of hafnium's oxides and nitrides differed by up to 0.07 eV per atom between programs that used the same functional."]}, "values": {"volume_Å3_per_atom": 11.58, "density_g_per_cm3": 13.8, "formation_energy_eV_per_atom": -1.879, "cohesive_energy_eV_per_atom": 7.45, "band_gap_eV": 0.0, "formation_energy_with_spin_orbit_eV_per_atom": -1.873, "band_gap_with_spin_orbit_eV": 0.0, "magnetic_order": "none"}, "structure": {"cell": {"a": 4.525}, "sites": [["Hf", "4a", 0, 0, 0], ["N", "4b", 0.5, 0.5, 0.5]], "relaxed_in": "r²SCAN", "starting_structure": "a measured one from the Crystallography Open Database", "before_relaxation": {"space_group": "Fm-3m", "cell": {"a": 4.518}, "sites": [["Hf", "4a", 0, 0, 0], ["N", "4b", 0.5, 0.5, 0.5]]}}, "measured": ["Measured at an unlisted temperature: a = 4.518 Å (Rudy, Metallurgical Transactions 1, 1249, 1970; COD 1539063). The relaxed volume is 0.5% larger."], "notes_on_the_results": {"notes": ["Relaxed HfN: space group Fm-3m, 2 atoms in the primitive cell, 11.58 Å³ per atom, 13.80 g/cm³", "Neighbours: Hf has 6 N at 2.26 Å and 12 Hf at 3.20 Å [HfN₆ octahedron]. N has 6 Hf at 2.26 Å.", "Formation energy: −1.879 eV per atom, from hcp Hf (space group P6_3/mmc) and N₂ molecules.", "Magnetism: no moments. No lower state came from starting with parallel spins.", "Band gap (r²SCAN): none, so it is a metal. The density of states at the Fermi level, averaged over about 0.1 eV, is 0.30 per eV per atom.", "In r²SCAN it is a metal with spin–orbit coupling and without it. The coupling lowers the density of states at the Fermi level by 0.01 per eV per atom, to 0.29.", "In r²SCAN the coupling raises the formation energy by 0.006 eV per atom, to −1.873."]}, "run_times": {"this_calculation": ["r²SCAN single point, 4 runs (2 atoms): from 3 s (7×7×7 k-mesh, spin-polarised) to 10 s (13×13×13 k-mesh, spin-polarised, light settings) on 4 vCPUs (Intel Xeon), summing to 20 s.", "r²SCAN relaxation, 2 runs (2 atoms): 10 s (16×16×16 k-mesh, 4 steps) and 23 s (21×21×21 k-mesh, 2 steps) on 4 vCPUs (Intel Xeon).", "r²SCAN single point with band energies (2 atoms, 12×12×12 k-mesh, bands at 298 k-points): 5 s on 4 vCPUs (Intel Xeon).", "r²SCAN single point with density of states (2 atoms, 18×18×18 k-mesh): 4 s on 4 vCPUs (Intel Xeon).", "r²SCAN+SOC single point with density of states (2 atoms, 18×18×18 k-mesh): 47 s on 4 vCPUs (Intel Xeon).", "Together these used 7.3 vCPU-minutes."]}}